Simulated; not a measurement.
{"formula": "C3N3Cl3", "space_group": "C2/c", "property": "effective masses", "method": {"name": "r²SCAN+rVV10 without spin–orbit coupling or phonons, as the bare bands' conductivity masses, averaged over each edge's carriers at 300 K", "program": "The DFT code and BoltzTraP2 26.3.1", "known_error": "We have no test on crystals of molecules or on bands as narrow as its electrons', whose masses depend strongly on the functional, and whose real carriers often hop as small polarons."}, "notes": ["A carrier's mass is the harmonic mean over directions.", "The distance to the next band is the least at one k-point, among the states within 0.1 eV of the edge.", "Coordinates of k are in the reciprocal axes of the conventional cell.", "The remaining notes are on the crystal's structure and ground state.", "In a crystal of molecules, the gap in r²SCAN+rVV10 was typically 35 to 45% narrower than by G₀W₀ in our tests."], "values": {"electron_mass_mₑ": 3.0, "electron_masses_by_direction_mₑ": {"along b": 1.7, "at 8° from c": 3.0, "at 8° from the normal to the bc plane": 12}, "electron_density_of_states_mass_mₑ": 5.0, "effective_density_of_conduction_states_at_300_K_per_cm3": 2.8e+20, "conduction_bottom_at": "zone-boundary point k = (0.5, 0.5, 0)", "distance_to_the_next_conduction_band_eV": 0.04, "hole_mass_mₑ": 2.3, "hole_masses_by_direction_mₑ": {"along a": 1.2, "along b": 2.0, "normal to the ab plane": 43}, "hole_density_of_states_mass_mₑ": 4.5, "effective_density_of_valence_states_at_300_K_per_cm3": 2.4e+20, "valence_top_at": "Γ", "distance_to_the_next_valence_band_eV": 0.0}, "structure": {"cell": {"a": 12.795, "b": 7.375, "c": 7.32, "beta": 120.1}, "sites": [["C", "4e", 0, 0.1561, 0.25], ["C", "8f", 0.0899, 0.4162, 0.2615], ["N", "4e", 0, 0.5151, 0.25], ["N", "8f", 0.0958, 0.2368, 0.2613], ["Cl", "4e", 0, 0.9245, 0.25], ["Cl", "8f", 0.2094, 0.4671, 0.7768]], "relaxed_in": "r²SCAN+rVV10", "starting_structure": "a calculated one from the Materials Project"}, "ground_state": {"method": "r²SCAN+rVV10", "program": "dft", "energy_above_hull_meV_per_atom": 103, "magnetic_order": "none"}, "run_times": {"this_property": ["r²SCAN+rVV10 single point with band energies, 5 runs (18 atoms, 30 k-points): from 8 s (bands at 56 k-points) to 17 s (bands at 320 k-points) on 16 vCPUs (AMD EPYC), summing to 56 s.", "BoltzTraP2, band interpolation and Boltzmann transport (18 atoms, 10 bands, 570 irreducible k-points): 6 s on 4 vCPUs (Intel Xeon).", "Together these used 15 vCPU-minutes."]}}